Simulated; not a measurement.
{"formula": "Mg6AgGa", "space_group": "I4/mmm", "property": "relaxed structure and formation energy", "method": {"name": "r²SCAN", "program": "dft", "known_error": "On alloys and other crystals with few anions or none in our tests, it missed measured formation enthalpies by 0.05 eV per atom and volumes by 1.5% on average. Its competing phases and elements may have used any of our builds. Put on one zero, their energies agreed within 0.13 meV per atom in nine of ten, but about one magnetic run in fifty ended in another state."}, "notes": ["A learned potential took the relaxation's first steps, and DFT finished it. No distortion of lower symmetry was looked for, except any that an order of spins or orbitals brings, so the crystal may be unstable against one.", "The hull is built from a list of measured and predicted phases of these elements, in the same method. Most of those were relaxed by a learned potential and then loosely by DFT, which in a few left the potential's cell as it was.", "In our tests the cohesive energies of 22 transition metals missed by 0.4 eV per atom on average, and a compound carries its elements' errors in proportion.", "The states at the Fermi level are averaged over about 0.1 eV.", "A label such as Mg1 counts that element's sites, in the structure's order.", "The formation energy is relative to hcp Mg, fcc Ag and α-Ga.", "Our list of phases has no other structure of this formula, so none was compared."], "values": {"formation_energy_eV_per_atom": -0.068, "energy_above_hull_meV_per_atom": 61, "cohesive_energy_eV_per_atom": 2.07, "band_gap_eV": 0.0, "states_at_fermi_level_per_eV_per_atom": 0.33, "unenhanced_sommerfeld_coefficient_mJ_per_K2_per_mol_of_atoms": 0.79, "density_g_per_cm3": 3.27, "volume_Å3_per_atom": 20.52, "magnetic_order": "none", "dimensions_of_bonding": 3, "is_polar": false, "nearest_neighbours_Å": {"Mg–Ag": 2.87, "Mg–Ga": 2.87, "Mg–Mg": 3.17}, "neighbours": {"Mg1": "12 Mg (4 at 3.17, 4 at 3.19 and 4 at 3.21 Å) [cuboctahedron]", "Mg2": "2 Ag at 2.87 Å, 2 Ga at 2.87 Å and 8 Mg (2 at 3.17, 2 at 3.19 and 4 at 3.21 Å)", "Ag": "8 Mg at 2.87 Å and 4 Ga at 3.21 Å [distorted cuboctahedron]", "Ga": "8 Mg at 2.87 Å and 4 Ag at 3.21 Å [distorted cuboctahedron]"}, "lowest_mixture_of_other_formulas": [{"formula": "Mg26Ag7", "space_group": "Fm-3", "share_of_atoms": 0.516, "formation_energy_eV_per_atom": -0.117, "structure_is_from": "the Materials Project"}, {"formula": "Mg5Ga2", "space_group": "Ibam", "share_of_atoms": 0.438, "formation_energy_eV_per_atom": -0.142, "structure_is_from": "the Materials Project"}, {"formula": "Mg2Ag", "space_group": "Fd-3m", "share_of_atoms": 0.047, "formation_energy_eV_per_atom": -0.16, "structure_is_from": "Alexandria"}], "energy_above_that_mixture_meV_per_atom": 61}, "structure": {"cell": {"a": 4.537, "c": 15.947}, "sites": [["Mg", "4e", 0, 0, 0.2492], ["Mg", "8g", 0, 0.5, 0.1102], ["Ag", "2a", 0, 0, 0], ["Ga", "2b", 0, 0, 0.5]], "relaxed_in": "r²SCAN", "before_relaxation": {"source": "a calculated one from the Alexandria database", "space_group": "I4/mmm", "cell": {"a": 4.571, "c": 16.017}, "sites": [["Mg", "4e", 0, 0, 0.2499], ["Mg", "8g", 0, 0.5, 0.1111], ["Ag", "2a", 0, 0, 0], ["Ga", "2b", 0, 0, 0.5]]}}, "notes_on_the_results": {"notes": ["No moments survive from a start with parallel spins."]}, "run_times": {"relaxation_and_ground_state": ["The learned potential PET-MAD, first guess at the structure, which DFT may not use (8 atoms): 16 s on 4 vCPUs (AMD EPYC).", "r²SCAN single point, 4 runs (8 atoms): from 8 s (243 k-points, light settings) to 11 s (243 k-points, spin-polarised, light settings) on 4 vCPUs (AMD EPYC), summing to 41 s.", "r²SCAN relaxation (8 atoms, 243 k-points, 4 steps): 7 s on 4 vCPUs (AMD EPYC).", "r²SCAN single point with band energies (8 atoms, 288 k-points, bands at 128 k-points): 6 s on 4 vCPUs (AMD EPYC).", "Together these used 4.7 vCPU-minutes."]}}